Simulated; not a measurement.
{"formula": "Sc3PdZn8", "space_group": "R3m", "property": "plasma frequency and Fermi velocity", "method": {"name": "r²SCAN", "program": "The DFT code and BoltzTraP2 26.3.1", "known_error": "In our tests on 28 metals, its plasma frequencies missed the measured ones by 13% in the median and were mostly too high, most of all in the magnets Fe and FeSn, at 1.7 and 2.6 times the measured."}, "notes": ["BoltzTraP2 interpolated the bands from 290 irreducible k-points. The sums over the Fermi surface are at 300 K, without spin–orbit coupling. The plasma frequency is Drude's, unscreened. All electrons are taken to have one mean free path λ, which isn't calculated. Correlations that make electrons heavier are left out."], "values": {"plasma_frequency_eV": 3.19, "rms_fermi_velocity_1e5_m_per_s": 3.53, "resistivity_times_mean_free_path_1e-16_ohm_m2": 18.3, "lowest_plasma_frequency_eV": 3.03, "highest_plasma_frequency_eV": 3.26, "resistivity_times_mean_free_path_along_best_axis_1e-16_ohm_m2": 17.5, "resistivity_times_mean_free_path_along_worst_axis_1e-16_ohm_m2": 20.1}, "structure": {"cell": {"a": 5.093, "c": 25.237}, "sites": [["Sc", "3a", 0, 0, 0], ["Sc", "3a", 0, 0, 0.1255], ["Sc", "3a", 0, 0, 0.5097], ["Pd", "3a", 0, 0, 0.6244], ["Zn", "3a", 0, 0, 0.3145], ["Zn", "3a", 0, 0, 0.8161], ["Zn", "9b", 0.1665, 0.8335, 0.8996], ["Zn", "9b", 0.1671, 0.8329, 0.3976]], "relaxed_in": "r²SCAN", "starting_structure": "a calculated one from the Alexandria database"}, "ground_state": {"method": "r²SCAN", "program": "dft", "energy_above_hull_meV_per_atom": 16, "magnetic_order": "none"}, "notes_on_the_results": {"notes": ["The plasma frequency is 3.26 eV in the ab plane and 3.03 along c, with a root mean square of 3.19. On their own k-mesh, these sums have 0.49 states per eV and atom at the Fermi level.", "The resistivity times λ is 17.5 × 10⁻¹⁶ Ω m² in the ab plane and 20.1 along c, with a harmonic mean of 18.3."]}, "run_times": {"this_property": ["r²SCAN single point with band energies (12 atoms, 256 k-points, bands at 58 k-points): 29 s on 4 vCPUs (AMD EPYC).", "r²SCAN single point with band energies, 4 runs (12 atoms, 256 k-points): from 15 s (bands at 132 k-points) to 31 s (bands at 320 k-points) on 16 vCPUs (AMD EPYC), summing to 1.7 min.", "BoltzTraP2, band interpolation and Boltzmann transport, 3 runs (12 atoms, 6 bands): from 4 s (58 irreducible k-points) to 5 s (132 irreducible k-points) on 4 vCPUs (AMD EPYC), summing to 13 s.", "Together these used 30 vCPU-minutes."]}}